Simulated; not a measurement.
{"formula": "TiV5Sn2", "space_group": "P-4m2", "property": "magnetic ground state among collinear orders", "method": {"name": "r²SCAN", "program": "dft", "known_error": "On metals of V to Ni other than oxides and halides in our tests, it told rightly whether a magnet has a net moment or is an antiferromagnet in 82 of 96, made strong magnets' net moments 14% too large on average, and gave moments to 13 of 22 that have no magnetic order. Its competing phases and elements may have used any of our builds. Put on one zero, their energies agreed within 0.13 meV per atom in nine of ten, but about one magnetic run in fifty ended in another state."}, "notes": ["The moments are spins alone, and a site's is that within a sphere whose radius is about 0.4 of its atom's shortest bond.", "A label such as V1 counts that element's sites, in the structure's order.", "The values with spin–orbit coupling rest on a further run, with no atom moved and the spins started along c. All the others leave it out.", "Moments that are too large can reverse the polarisation's sign, as they do in iron.", "In our tests r²SCAN made most magnetic metals' net moments too large, a few by over half. A weak moment can be several times too large, and even a large one may not be real.", "r²SCAN's large moments on V made several metals' volumes over 5% too large in our tests."], "caution": "Some of these results are doubtful; see the notes after them.", "values": {"magnetic_order": "ferrimagnetic", "kind_of_order_is_decided_in_this_method": false, "net_moment_μB_per_formula_unit": 0.85, "magnetisation_T": 0.076, "site_moments_μB": {"Ti": -0.43, "V1": 1.3, "V2": [1.59, -1.63]}, "spin_polarisation_at_fermi_level_percent": -58, "with_spin_orbit": {"sizes_of_spin_moments_μB": {"Ti": 0.42, "V": {"from": 1.3, "to": 1.63}}, "net_spin_moment_μB_per_formula_unit": 0.86}, "without_it_on_the_same_k_points": {"sizes_of_spin_moments_μB": {"Ti": 0.43, "V": {"from": 1.3, "to": 1.63}}, "net_spin_moment_μB_per_formula_unit": 0.86}, "list_of_orders": [{"order": "the ground state's order (spins opposed in all of the V2–V2 pairs at 2.50 Å, all at 2.56 Å, half of the V1–V2 pairs at 3.10 Å and half of the V2–V2 pairs at 3.10 Å)", "energy_meV_per_magnetic_atom": -91}, {"order": "spins opposed in all of the V2–V2 pairs at 2.50 Å, none at 2.56 Å, half of the V1–V2 pairs at 3.10 Å and all of the V2–V2 pairs at 3.10 Å (1.1 μB on V)", "energy_meV_per_magnetic_atom": -31}, {"order": "spins opposed in none of the V2–V2 pairs at 2.50 Å, none at 2.56 Å, all of the V1–V2 pairs at 3.10 Å and all of the V2–V2 pairs at 3.10 Å (0.8 to 1.5 μB on V)", "energy_meV_per_magnetic_atom": -22}, {"order": "parallel spins (1.2 μB on only 1/5 of the V)", "energy_meV_per_magnetic_atom": 0}]}, "structure": {"cell": {"a": 5.061, "c": 5.077}, "sites": [["Ti", "1a", 0, 0, 0], ["V", "1d", 0, 0, 0.5], ["V", "4k", 0.2472, 0.5, 0.2482], ["Sn", "2g", 0, 0.5, 0.7454]], "relaxed_in": "r²SCAN", "starting_structure": "a calculated one from the Open Quantum Materials Database"}, "ground_state": {"method": "r²SCAN", "program": "dft", "energy_above_hull_meV_per_atom": 67}, "notes_on_the_results": {"notes": ["By their coarse meshes of k-points, the list's energies can be several meV off.", "The polarisation is averaged over about 0.1 eV, and is negative since it favours the minority spin.", "The magnetic order is undecided, since most of the net moment is that of V spins, alone or in chains or layers, on which the other spins' couplings largely cancel, and no order was obtained that differs only in that these alternate. The values are for the one that ends lowest. Spins are opposed in all of the V2–V2 pairs at 2.50 Å and in all at 2.56 Å.", "This is the lowest state found from 22 collinear starts. The list's distances and energies, per V, are from rougher runs with fewer k-points, on one structure close to the final one. With the two compared states relaxed and with the full k-points, this state lies 78 meV per V below parallel spins. The list leaves out further states, from −8.6 up.", "In its magnetic order, a distortion strains the crystal by up to 0.9% and shifts atoms by up to 0.06 Å, which is averaged out in the structure that is given."]}}